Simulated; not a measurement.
{"formula": "Y3Ag2", "space_group": "P4/mmm", "property": "orbital make-up of the electronic states", "method": {"name": "r²SCAN, with Löwdin's projections of the states", "program": "our DFT code", "known_error": "In our tests on 61 crystals, our DFT code and VASP agreed within 0.05 eV on a centre and 1 point on a share nine times in ten, but another choice of orbitals often changes a share by 10 to 60% of itself, and typically moves a centre by 0.1 eV, or by 0.3 for an early metal's d and 0.7 for a metal's p."}, "notes": ["Our DFT code projects the states on free atoms' orbitals, made orthogonal by Löwdin's method, and our own script averages over energy, so counts and shares are approximate.", "The remaining notes are on the crystal's structure and ground state.", "r²SCAN can give a metal moments that are too large, or that the real one lacks, and can choose the wrong order."], "caution": "The crystal's structure or ground state is in some doubt; see the notes after the results.", "values": {"filled_shells": null, "shares_at_the_fermi_level_percent": null}, "structure": {"cell": {"a": 3.623, "c": 19.75}, "sites": [["Y", "1a", 0, 0, 0], ["Y", "1d", 0.5, 0.5, 0.5], ["Y", "2g", 0, 0, 0.1841], ["Y", "2g", 0, 0, 0.3678], ["Ag", "2h", 0.5, 0.5, 0.0911], ["Ag", "2h", 0.5, 0.5, 0.2776]], "relaxed_in": "r²SCAN", "starting_structure": "a calculated one from the Alexandria database"}, "ground_state": {"method": "r²SCAN", "program": "our DFT code", "energy_above_hull_meV_per_atom": 20, "magnetic_order": "antiferromagnetic"}, "notes_on_the_results": {"notes": ["A run for this analysis departs from the ground state's: a moment differs by 0.53 μB. So one of the two isn't converged, or they are in different states. For that reason its figures, which follow, don't count as the crystal's values. Filled states per atom, of the shells that this analysis covers, with their centre, and in brackets their mean energies around the 10% and the 90% mark: Y 4d, 2.1 electrons at −1.41 eV (−4.61 to −0.18); Ag 4d, 9.7 electrons at −5.22 eV (−5.54 to −4.75). Energies are from the Fermi level, and states are counted down to −12 eV, or −17 for Y 4d. A shell may have gaps between its marks, and a little weight in a distant band can pull either one far out. The d shell of Y is wide enough to take in part of its neighbours' states, so its count can be too high.", "A run for this analysis departs from the ground state's: a moment differs by 0.53 μB. So one of the two isn't converged, or they are in different states. For that reason its figures, which follow, don't count as the crystal's values. States at the Fermi level, per eV and per atom of each element: Y 4d 0.849 and Ag 4d 0.042. So the states there are 78% Y 4d, 3% Ag 4d and 20% in other orbitals. The d shell of Y is wide enough to take in part of its neighbours' states, so its share can be too high. All the states, of both spins, per eV and atom: 0.655 at the Fermi level. Below it they average 0.924 over 0.3 eV and 0.736 over 1.5 eV, and above it 0.833 and 0.965. Within 1.5 eV of the Fermi level, and averaged over about 0.1 eV, that density is highest (1.74) at +0.60 eV, and stays above half of that from +0.23 to +0.83 eV. It is lowest (0.45) at the lower end of that range.", "The remaining notes are on the crystal's structure and ground state.", "Learned potentials relaxed some other structures of this formula and put them higher, and DFT didn't calculate them, so one may still be lower."]}, "run_times": {"this_property": ["Our DFT code, r²SCAN single point with density of states, 4 runs (20 atoms, 972-point k-mesh for the density of states, spin-polarised): from 2.9 min to 5.8 min (both of those: 675 k-points) on 16 vCPUs (AMD EPYC), summing to 16 min."]}}